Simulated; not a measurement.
{"formula": "KRuCl6", "space_group": "R-3", "property": "magnetocrystalline anisotropy and orbital moments", "method": {"name": "r²SCAN with spin–orbit coupling, in the projected form, by second variation", "program": "dft", "known_error": "Our tests hardly cover such a crystal, and so don't give its error. r²SCAN has no unique form for spins that can tilt. On 60 random magnets with small cells, in the DFT code but with older PAW data and coarser k-meshes, the spin–orbit part in its multicollinear form, which we trust less, differed from the projected form's by a median of 21%, and had the other sign for 6. In the projected form, second variation came within 10% of self-consistent runs for 56 of the 58 of those that had both."}, "notes": ["In the calculated order, spins are opposed in all of the Ru–Ru pairs at 5.93 Å and in none at 7.58 Å. The real crystal's pattern can be another.", "With 4d and 5d ions we have set three insulators against measurements, whose sizes are uncertain by a factor of two or three. For SrRu₂O₆ and NaOsO₃ r²SCAN gave the measured easy axis, but a smaller size, by up to about five times, or fifteen with canting left out. For (NH₄)₂ReF₆, with rubidium standing in for its ammonium, it gave about twice the size that a powder's susceptibility suggests, and the other sign.", "The anisotropy is for 0 K, and includes the dipolar energy. We haven't tested the orbital moments against measurements.", "The remaining notes are on the crystal's structure and ground state.", "Without a U, the gap in r²SCAN+rVV10 of a compound with moments on an open d shell can be several times too narrow.", "r²SCAN+rVV10 can choose the wrong magnetic order, or give one to a crystal that really has none."], "caution": "Some of these results are doubtful; see the notes after them.", "values": {"anisotropy_constant_MJ_per_m3": 0.28, "anisotropy_energy_meV_per_magnetic_atom": 0.34, "easy_axis": "c", "direction_is_clear_of_the_known_error": null, "orbital_moments_μB": {"spins along c": {"Ru": 0.022, "Cl": 0.007}, "spins along a": {"Ru": 0.018, "Cl": 0.006}}}, "structure": {"cell": {"a": 9.122, "c": 8.176}, "sites": [["K", "3a", 0, 0, 0], ["Ru", "3b", 0, 0, 0.5], ["Cl", "18f", 0.0533, 0.2264, 0.6643]], "relaxed_in": "r²SCAN+rVV10", "starting_structure": "a calculated one, made by putting other elements into a structure from the Materials Project or the Crystallography Open Database and relaxing it with the learned potential PET-OMat"}, "ground_state": {"method": "r²SCAN+rVV10", "program": "dft", "energy_above_hull_meV_per_atom": 1, "magnetic_order": "antiferromagnetic"}, "notes_on_the_results": {"notes": ["These values may be far off, even in sign, since it is an insulator whose Ru has a d orbital of the minority spin that is 51% full.", "Spin–orbit coupling is added to the collinear state by second variation. In r²SCAN the spin moments within atomic spheres are Ru ±1.73, Cl ±0.09 μB. Without spin–orbit coupling, and on a rough k-mesh, the gap is about 1.0 eV.", "The easy axis comes out as c. Spins at right angles to it, along a, cost 0.344 meV per magnetic atom more, so K = 0.280 MJ/m³. In our tests on insulators semilocal functionals have missed by as much as this K, so which direction is easiest is in some doubt.", "In meV per magnetic atom, the energy along a less that along c is made of +0.341 from spin–orbit coupling in second variation and +0.003 from the dipolar fields between the atoms (without a sample's shape). Half the change in each element's spin–orbit energy is K −0.003, Ru +0.284, Cl +0.079. That splits what two elements cause together equally between them, and would add up to the first part if second order were exact.", "Orbital moments are means over a site's atoms, projected on orthogonalised (Löwdin) atomic orbitals, in second variation, and positive where parallel to the atom's spin.", "The dipolar part is summed over the spin density of the run without spin–orbit coupling. It leaves out each atom's field on itself, taking an atom to be all the points that lie nearest to it.", "In its projected form, r²SCAN sees the spin density only along the direction that is being tested, so a tilt of the spins away from that direction has no exchange field.", "The finest k-mesh has 400 points, with a smearing of 0.05 eV. The directions are compared by their free energies at that smearing. The PAW data and the cutoff, of 495 eV, are the defaults of the DFT code.", "The remaining notes are on the crystal's structure and ground state.", "The ground state leaves out spin–orbit coupling, which is strong on Ru, and can change or remove the moments, and with them the order and any gap."]}, "run_times": {"this_property": ["r²SCAN single point (16 atoms, 50 k-points, spin-polarised): 28 s on 4 vCPUs (Intel Xeon).", "NumPy and SciPy, dipolar sum over the spin density: 18 s on 4 vCPUs (Intel Xeon).", "r²SCAN single point with force-theorem magnetic anisotropy, continued from the converged state, 2 runs (16 atoms, 50 k-points, spin-polarised): 46 s and 3.5 min (400-point k-mesh for the non-self-consistent bands) on 4 vCPUs (Intel Xeon).", "Together these used 20 vCPU-minutes."]}}